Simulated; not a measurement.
{"formula": "Ca3Ga3Al2", "space_group": "Cmcm", "property": "surface energy and work function", "of": {"face": "(1 0 0)", "termination": "Ca3Ga3Al2, with Ca3Ga3Al2 at 2.22 Å beneath it as cut"}, "method": {"name": "r²SCAN on a slab", "program": "dft", "known_error": "In our r²SCAN tests, work functions were 0.2 eV too low on average and up to 0.7 (37 faces of 16 crystals), and five elements' mean surface energies within 21% of measurement; compounds' are untested."}, "notes": ["The surface stress is rough: in our test on one face of a metal, it went from 0.8 to 1.9 N/m with the mesh and the thickness.", "The cut breaks 17.2 Ca–Ga (3.14 to 3.28 Å), 9.8 Ca–Al (3.17 to 3.34 Å), 4.9 Ca–Ca (3.83 Å) and 4.9 Ga–Al (2.63 Å) bonds per nm², for the two new faces together.", "The slab is bare and stoichiometric. A learned potential (PET-OMat) chose its cut and starting positions, from which r²SCAN relaxed it. A reconstruction may have been missed, and no other thickness was tried."], "values": {"surface_energy_J_per_m2": 1.0, "work_function_eV": 3.45, "tensile_surface_stress_averaged_over_directions_N_per_m": 0.8, "outer_atoms_move_out_from_slab_middle_A": {"Ga": {"least": -0.3, "greatest": 0.09}, "Ca": 0.07, "Al": -0.06}}, "structure": {"cell": {"a": 4.449, "b": 10.969, "c": 14.854}, "sites": [["Ca", "4c", 0, 0.1295, 0.25], ["Ca", "8f", 0, 0.4159, 0.1115], ["Ga", "4c", 0, 0.8313, 0.25], ["Ga", "8f", 0, 0.1102, 0.036], ["Al", "8f", 0, 0.2884, 0.5932]], "relaxed_in": "r²SCAN", "starting_structure": "a calculated one from the Alexandria database", "slab": {"atoms": 80, "thickness_A": 11.1, "surface_cell": {"a": 10.97, "b": 14.85, "gamma": 90.0}}}, "ground_state": {"method": "r²SCAN", "program": "dft", "energy_above_hull_meV_per_atom": 0, "magnetic_order": "none"}, "run_times": {"this_property": ["The learned potential PET-OMat, first guess at the structure, which DFT may not use (16 atoms): 8 s on 4 vCPUs (AMD EPYC).", "The learned potential PET-OMat, screening and relaxations of candidate slabs, 3 runs (at most 112 atoms): from 34 s (1 face) to 5.3 min (13 faces) on 16 vCPUs (AMD EPYC), summing to 6.5 min.", "r²SCAN relaxation in a fixed cell, 3 runs (cell with vacuum): from 18 s (16 atoms, 81 k-points, 4 steps) to 45 s (80 atoms, 12 k-points, 5 steps) on 16 vCPUs (AMD EPYC), summing to 91 s.", "r²SCAN single point, 6 runs: from 17 s (16 atoms, 169 k-points, cell with vacuum) to 67 s (80 atoms, 20 k-points, cell with vacuum) on 16 vCPUs, summing to 3.5 min.", "Together these used 3.1 vCPU-hours.", "These runs were for 3 cuts of its faces together."]}}